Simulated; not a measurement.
{"formula": "C13H11NO", "space_group": "P-1", "property": "band gap", "method": {"name": "HSE06, without phonons or spin–orbit coupling, but for the values that name the coupling", "program": "dft", "known_error": "In our tests on crystals of molecules or rare-gas atoms, HSE06's gap was 2 to 4.6 eV narrower than our G₀W₀'s and 3.8 narrower than one measured band gap, though 0.3 above one edge of absorption."}, "notes": ["Coordinates of k are in the reciprocal axes of the conventional cell."], "values": {"band_gap_eV": 4.08, "gap_type": "indirect", "valence_top_at": "Γ", "conduction_bottom_at": "zone-boundary point k = (0.5, −0.5, 0)", "least_direct_gap_eV": 4.2, "least_direct_gap_at": "zone-boundary point k = (0.5, −0.5, 0)", "band_gap_with_spin_orbit_eV": 4.08}, "structure": {"cell": {"a": 5.334, "b": 7.477, "c": 12.247, "alpha": 72.1, "beta": 80.07, "gamma": 89.83}, "sites": [["C", "2i", 0.0257, 0.2223, 0.3883], ["C", "2i", 0.0769, 0.6814, 0.8049], ["C", "2i", 0.1354, 0.6916, 0.6882], ["C", "2i", 0.1463, 0.2441, 0.1532], ["C", "2i", 0.2085, 0.1801, 0.8145], ["C", "2i", 0.2171, 0.1833, 0.6998], ["C", "2i", 0.2472, 0.1479, 0.3461], ["C", "2i", 0.3099, 0.1586, 0.2293], ["C", "2i", 0.3736, 0.6476, 0.3562], ["C", "2i", 0.379, 0.6539, 0.2415], ["C", "2i", 0.4117, 0.2608, 0.8444], ["C", "2i", 0.4213, 0.2562, 0.9661], ["C", "2i", 0.425, 0.2702, 0.6143], ["H", "2i", 0.0218, 0.7885, 0.5202], ["H", "2i", 0.0331, 0.2707, 0.9973], ["H", "2i", 0.0453, 0.111, 0.8802], ["H", "2i", 0.0615, 0.1162, 0.678], ["H", "2i", 0.206, 0.6197, 0.8638], ["H", "2i", 0.2118, 0.578, 0.4226], ["H", "2i", 0.223, 0.5911, 0.2174], ["H", "2i", 0.308, 0.6309, 0.6581], ["H", "2i", 0.3736, 0.078, 0.4047], ["H", "2i", 0.4299, 0.2736, 0.5248], ["H", "2i", 0.4811, 0.0987, 0.1981], ["O", "2i", 0.374, 0.7409, 0.0006], ["N", "2i", 0.1902, 0.2512, 0.0354]], "relaxed_in": "r²SCAN+rVV10", "starting_structure": "a measured one from the Crystallography Open Database"}, "ground_state": {"method": "r²SCAN+rVV10", "program": "dft", "energy_above_hull_meV_per_atom": 158, "band_gap_eV": 3.33, "magnetic_order": "none"}, "notes_on_the_results": {"notes": ["Spin–orbit coupling doesn't change the gap in r²SCAN on this structure, and so is taken not to change HSE06's.", "The remaining notes are on the crystal's structure and ground state.", "Its volume ends 8% smaller and its cell's b ends 6% shorter than in the measured structure from which it began. The calculation leaves out thermal and zero-point expansion."]}, "run_times": {"this_property": ["HSE06 single point with band energies (52 atoms, 18 k-points, bands at 8 k-points): 24 s on 16 vCPUs (AMD EPYC).", "r²SCAN single point, 2 runs (52 atoms): 6 s (24 k-points) and 13 s (96 k-points) on 16 vCPUs (AMD EPYC).", "r²SCAN single point with band energies, 3 runs (52 atoms, 24 k-points): from 9 s (bands at 15 k-points) to 26 s (bands at 110 k-points) on 16 vCPUs, summing to 47 s.", "r²SCAN+SOC single point with band energies (52 atoms, 24 k-points, with a search for the band edges over many further k-points): 35 s on 16 vCPUs (Intel Xeon).", "Together these used 33 vCPU-minutes.", "Of these, the runs added for a study of the band edges with spin–orbit coupling (methods run: r²SCAN, r²SCAN+SOC) used 27 vCPU-minutes.", "A calculation may also rest on runs that weren't added for it."]}}